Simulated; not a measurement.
{"formula": "La3AgGeS7", "space_group": "P6_3", "property": "spontaneous polarisation and its reversal", "method": {"name": "r²SCAN, by the Berry phase along a path from a relaxed non-polar structure, at 0 K", "program": "The DFT code, with our own scripts for that structure, the path, the branch and the barrier", "known_error": "The error of these figures isn't known, since our tests against measurement counted no such run."}, "notes": ["Of four far references that were found, DFT was given only the two that a learned potential, PET-OMat, chose after relaxing each itself. No value here is the potential's.", "References were sought only in the crystal's primitive cell. An antipolar order that needs a larger cell wasn't tried, and could lie far lower, even below the crystal.", "The search can miss a real ferroelectric, as in our tests it did NaNO₂, which reverses by turning its groups.", "The remaining notes are on the crystal's structure and ground state.", "r²SCAN puts Cu's and Ag's filled d levels too high, so such a compound's gap is typically 0.6 to 1.1 eV too narrow, and can close."], "caution": "Some of these results are doubtful; see the notes after them.", "values": {"spontaneous_polarisation_μC_per_cm2": null, "switching_barrier_upper_bound_meV_per_atom": null, "polar_well_depth_upper_bound_meV_per_atom": null, "ideal_switching_field_upper_bound_MV_per_cm": null}, "structure": {"cell": {"a": 10.502, "c": 5.877}, "sites": [["Ag", "2a", 0, 0, 0], ["La", "6c", 0.1238, 0.359, 0.0424], ["Ge", "2b", "1/3", "2/3", 0.6284], ["S", "2b", "1/3", "2/3", 0.2566], ["S", "6c", 0.0908, 0.2646, 0.5275], ["S", "6c", 0.1114, 0.5892, 0.7787]], "relaxed_in": "r²SCAN", "starting_structure": "a calculated one from the Materials Project"}, "ground_state": {"method": "r²SCAN", "program": "dft", "energy_above_hull_meV_per_atom": 0, "magnetic_order": "none"}, "notes_on_the_results": {"notes": ["This run failed a check, so its figures are only in these notes, as calculated, and aren't given as values. The route that was found is so long and so high that it says little of the crystal's own polarisation.", "The polarisation came out as 40.6 μC/cm², along −c. The polarisation is the change from the reference, a non-polar structure halfway to the reversed crystal, on the one branch that the Berry phase follows over 11 points of a path from there to the crystal, which are interpolated and not relaxed. It is the charge that this route carries, and one that moves other atoms, or turns whole molecules, can give another size or the opposite sign.", "Relaxed with its symmetry held, the reference has space group P6_3/m, and came out 231 meV per atom above the crystal.", "With its own axes and origin, it has a = 11.42 Å and c = 5.128 Å, with Ag at 2b (0, 0, 0), La at 6h (0.3755, 0.102, 0.25), Ge at 2c (1/3, 2/3, 0.25), S at 2d (2/3, 1/3, 0.25), S at 6h (0.0124, 0.7817, 0.25) and S at 6h (0.1141, 0.561, 0.25).", "From the reference to the crystal, the crystal's sites move along the polarisation by Ag −0.48, La +0.74, Ge +0.23, S1 −0.52, S2 +0.82 and S3 −0.65 Å, measured from the mean of the S atoms. The largest shift in any direction is 1.09 Å, of S.", "Barrier to reversal: 231 meV per atom, since the reference is the top of the path. Another route could be easier.", "Ideal switching field: 124 MV/cm, from the path's steepest slope of the energy against the polarisation, with the whole crystal turning over at once. That is 3.2 times the path's mean slope, against 1.5 in a simple double well. Much of it may therefore arise because the points between the ends aren't relaxed. Real crystals switch at far lower fields, by moving the walls between domains, if they don't break down first.", "The path has a gap at every point that was calculated, and the reference's is 1.34 eV.", "Another reference, in space group P-1, lies 267 meV per atom above the crystal. It gives no polarisation, since it has no gap, or one under 0.15 eV, in r²SCAN (whose gaps are usually too narrow).", "The search found only far references, which take a large shear, or a shift of over 1.2 Å for some atom or 0.56 Å as a root mean square. A real crystal may well not switch by so long a route."]}, "run_times": {"this_property": ["The learned potential PET-OMat, screening of polarisation-switching paths (24 atoms, 4 paths): 38 s on 4 vCPUs (AMD EPYC).", "r²SCAN relaxation, 4 runs (24 atoms): from 13 s (20 k-points, 2 steps) to 53 s (24 k-points, 16 steps) on 16 vCPUs (Intel Xeon), summing to 2.1 min.", "r²SCAN single point, 2 runs (24 atoms): 22 s (128 k-points) and 26 s (72 k-points) on 16 vCPUs (Intel Xeon).", "r²SCAN single point with band energies, 5 runs (24 atoms): from 13 s (20 k-points, bands at 13 k-points) to 60 s (45 k-points, bands at 170 k-points) on 16 vCPUs (Intel Xeon), summing to 2.8 min.", "r²SCAN single point with Berry-phase polarisation, 11 runs (24 atoms, 54 k-points): 37 to 63 s each on 4 vCPUs (Intel Xeon), summing to 8.0 min.", "Together these used 2.1 vCPU-hours."]}}